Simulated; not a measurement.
{"formula": "AlAsS3", "space_group": "C2/m", "property": "electric field gradients and quadrupole couplings", "method": {"name": "r²SCAN+rVV10", "program": "dft", "known_error": "In our tests on 74 crystals, 83 quadrupole couplings of various elements lay typically 10% from the measured ones, and within 25% four times in five, though small ones can be far off."}, "notes": ["The gradients are for atoms at rest. Vzz is the tensor's principal value of largest size. A coupling is the size of eQVzz/h, for the isotope's tabulated quadrupole moment Q (Stone, IAEA, INDC(NDS)-0833, 2021). A site's number counts its element's sites in the structure's order.", "The remaining notes are on the crystal's structure and ground state.", "The gap in r²SCAN+rVV10 is typically 20 to 30% too narrow, by our tests."], "caution": "The crystal's structure or ground state is in some doubt; see the notes after the results.", "structure": {"cell": {"a": 13.34, "b": 3.404, "c": 11.91, "beta": 126.68}, "sites": [["Al", "4i", 0.2398, 0, 0.3827], ["As", "4i", 0.2907, 0, 0.8881], ["S", "4i", 0.1245, 0, 0.4722], ["S", "4i", 0.3471, 0, 0.2534], ["S", "4i", 0.397, 0, 0.7976]], "relaxed_in": "r²SCAN+rVV10", "starting_structure": "a calculated one from the Alexandria database"}, "values": {"sites": {"Al": {"Vzz_1e21_V_per_m2": 1.26, "asymmetry": 0.19, "isotope": "27Al", "quadrupole_coupling_size_MHz": 4.47, "highest_NQR_line_MHz": 1.33}, "As": {"Vzz_1e21_V_per_m2": -19.3, "asymmetry": 0.18, "Vzz_axis": "at 43° to its shortest bond (to S)", "isotope": "75As", "quadrupole_coupling_size_MHz": 145, "highest_NQR_line_MHz": 73.0}, "S1": {"Vzz_1e21_V_per_m2": -2.31, "asymmetry": 0.54, "isotope": "33S", "quadrupole_coupling_size_MHz": 3.87, "highest_NQR_line_MHz": 2.03}, "S2": {"Vzz_1e21_V_per_m2": -17.9, "asymmetry": 0.3, "isotope": "33S", "quadrupole_coupling_size_MHz": 30.1, "highest_NQR_line_MHz": 15.3}, "S3": {"Vzz_1e21_V_per_m2": 15.9, "asymmetry": 0.08, "isotope": "33S", "quadrupole_coupling_size_MHz": 26.7, "highest_NQR_line_MHz": 13.3}}}, "ground_state": {"method": "r²SCAN+rVV10", "program": "dft", "energy_above_hull_meV_per_atom": 50, "magnetic_order": "none"}, "notes_on_the_results": {"notes": ["By Löwdin's projections, As's p orbital along the axis of Vzz holds 1.13 electrons, and the two across it 0.82 each on average. These counts move charge from anions to cations, so they compare only between sites with like neighbours, and to about 0.03 electron. In our tests such counts followed large changes of a gradient, but not always those of about 10%.", "The remaining notes are on the crystal's structure and ground state.", "The crystal's relaxation moved far from the starting structure."]}, "run_times": {"this_property": ["r²SCAN+rVV10 single point with electric field gradients (10 atoms, 225 k-points): 7 s on 16 vCPUs (AMD EPYC).", "r²SCAN+rVV10 single point (10 atoms, 225 k-points): 7 s on 16 vCPUs (AMD EPYC).", "Together these used 3.7 vCPU-minutes."]}}